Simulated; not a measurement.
{"material": "amorphous SiO₂/largely crystalline HfO₂ with an oxide layer of 75% Ta and 25% Mo", "family": "dipole layers between amorphous silica and largely crystalline hafnia", "design": {"dopant": "Mo", "codopant": "Ta", "share": 75}, "added_cations_1e14_per_cm2": {"Mo": 1.81, "Ta": 5.44}, "method": "Learned potentials made this structure. NEP89 quenched the two films, and PET-MAD relaxed them, and then, with every mass set to 25 u, melted the middle of the stack at 5000 K, held it at 3200 K for 4.5 ps, cooled it to 1400 K in 9 ps and then to 100 K, and relaxed it. r²SCAN at 500 eV (PAW, Γ point, dipole correction) then relaxed it for up to 12 steps, towards 0.12 eV/Å. Atoms tagged 0 stayed where the potentials put them, and those tagged 2 moved as one body. The undoped stacks' and crystalline oxides' values were calculated beforehand in the DFT code, with the same PAW files. A threshold shift is the vacuum step of a blank, which is the same stack with a layer of HfO₂, less this stack's.", "check_against_measurements": "This method missed its check: for six elements, differences between mean shifts were 0.32 V off, where 0.25 was allowed and predicting no change gives 0.44. That supports a large change's direction, and not its size. The other quantities are unchecked. No measured shift was compared for Mo.", "limits": "There is no silicon channel, gate metal or fixed charge, and the layer was put at the interface by hand. The potentials have no explicit long-range electrostatics. PET-MAD's energies favour large dipoles more than r²SCAN's do, so it probably exaggerates differences between layers. The slab's free faces can set its gap. The melt's height is fixed by an assumed volume for each oxide, which the added thickness mostly repeats.", "note": "This is one small glass. Its step scatters from glass to glass by 0.6 to 1.2 V, depending on the layer, so only the mean of many is a prediction. A state's shares are as the DFT code divides it among the atoms, and another division would give other shares.", "zero_of_the_shifts": "The blank only adds HfO₂ to HfO₂, which should shift nothing, yet its vacuum step lies 0.26 ± 0.05 V from that of the stack with no layer, for an unknown cause. So the zero of these shifts is unsure by about that much, and those from the blank were mostly more negative than the measured ones.", "threshold_shift_of_all_cells_V": {"mean": -0.332, "standard_error": 0.071, "cells": 123, "mean_from_the_stack_with_no_layer": -0.061}, "r2SCAN": {"vacuum_step_hafnia_less_silica_eV": -1.064, "slab_gap_eV": 2.231, "highest_filled_state_shares": {"O": 0.96, "Si": 0.0, "Hf": 0.04, "Ta": 0.0, "Mo": 0.0}, "lowest_empty_state_shares": {"O": 0.41, "Si": 0.0, "Hf": 0.02, "Ta": 0.03, "Mo": 0.54}, "threshold_shift_V": -0.398, "largest_force_left_eV_per_angstrom": 0.114, "dopants": {"Mo": {"effective_coordination_number": 4.25, "oxygen_bond_angstrom": 1.821, "share_of_its_oxygens_on_Si": 0.1, "share_of_its_oxygens_on_Hf": 0.6}, "Ta": {"effective_coordination_number": 5.23, "oxygen_bond_angstrom": 1.947, "share_of_its_oxygens_on_Si": 0.21, "share_of_its_oxygens_on_Hf": 0.59}}, "Si_O_Si_bridges": 44, "oxygens_on_one_Si": 8, "O_O_bonds": 0}, "structure_from_the_learned_potentials": {"cell_angstrom": [10.5, 10.5, 30.0], "elements": "O Si O O O O O O O O O O O Si Si Si O O Si Si O O O O Si Si O Si Si O Si O Si O O O O Si O Si Si O O O Si O O O O O Si O O O O O O O Si O Si O Si O O Si Si Si Si O O O Hf O O Hf Hf O O O O O O O O O O O O Hf O O O Hf O Hf O O O O O O Hf O Hf O O Hf Hf Hf O O Hf O O O Hf Hf O O O O Hf O Hf Hf O Hf O Hf O Hf O O Hf Hf O O O Hf O O O Hf Ta Mo O O O Ta O Ta O O O O Mo O O Ta O Ta O O O Ta O O O O O O O", "tags": "01100111000100001100110111110001100100111000001010010110000111100011001111121122222111212221111211212221112211212222112211212122112221122211121211111111111111111111111111111", "positions_angstrom": [[9.02, 7.674, 6.137], [9.038, 8.104, 12.156], [2.8, 6.91, 10.986], [6.569, 7.898, 8.746], [5.704, 0.952, 7.788], [3.07, 8.696, 12.694], [7.597, 7.459, 12.558], [2.634, 1.91, 9.419], [7.184, 9.766, 6.199], [5.627, 4.313, 5.57], [6.888, 3.154, 7.455], [1.111, 3.042, 11.204], [9.786, 10.264, 6.096], [10.114, 6.482, 6.475], [3.222, 9.884, 6.417], [6.782, 3.162, 5.827], [0.137, 8.876, 21.067], [2.337, 6.297, 13.389], [4.653, 4.762, 6.836], [9.652, 3.538, 6.111], [4.947, 6.24, 9.987], [10.265, 7.64, 18.157], [3.261, 10.345, 7.969], [5.8, 2.924, 9.764], [6.449, 6.718, 13.438], [3.251, 6.191, 9.635], [2.077, 10.066, 10.435], [0.705, 6.238, 13.408], [9.175, 4.836, 8.733], [6.327, 1.685, 5.336], [5.993, 0.391, 6.264], [6.986, 9.911, 10.443], [3.002, 10.048, 11.807], [0.166, 2.249, 5.97], [3.303, 5.57, 6.412], [0.206, 4.823, 12.822], [5.41, 5.811, 7.802], [2.508, 6.942, 6.829], [4.517, 10.206, 11.239], [5.394, 2.874, 11.309], [7.769, 8.834, 9.487], [2.224, 7.022, 8.421], [3.272, 8.268, 6.336], [9.987, 6.098, 8.067], [8.67, 9.215, 6.627], [1.891, 0.118, 5.795], [8.864, 8.233, 10.548], [4.352, 3.371, 7.673], [6.192, 1.548, 11.784], [10.084, 5.055, 5.664], [0.534, 0.724, 6.499], [9.748, 4.503, 10.212], [1.067, 7.062, 6.117], [2.523, 0.619, 12.928], [6.149, 3.995, 12.145], [8.748, 9.251, 8.249], [8.274, 3.358, 5.255], [9.363, 3.619, 7.694], [5.638, 2.512, 8.261], [3.789, 2.983, 11.471], [6.052, 10.453, 11.665], [4.944, 6.757, 12.813], [10.26, 3.854, 11.61], [4.597, 10.316, 5.696], [0.81, 0.624, 8.128], [6.348, 6.304, 9.002], [2.541, 3.17, 10.424], [3.382, 7.133, 12.48], [2.168, 0.381, 9.018], [7.698, 5.417, 8.997], [9.351, 9.512, 13.03], [2.722, 4.628, 9.677], [10.281, 0.856, 18.234], [5.794, 1.07, 16.912], [5.601, 5.178, 19.507], [1.873, 0.794, 24.312], [1.797, 2.919, 20.149], [0.1, 3.531, 21.003], [3.622, 7.193, 24.744], [3.622, 10.0, 24.685], [7.121, 10.002, 24.692], [7.124, 1.943, 24.743], [3.622, 4.751, 24.69], [1.894, 6.74, 17.166], [0.439, 4.226, 16.604], [8.83, 10.213, 19.113], [8.862, 4.797, 22.736], [3.339, 0.628, 19.964], [8.871, 7.518, 22.928], [8.871, 0.796, 24.315], [5.371, 10.045, 22.731], [5.971, 1.275, 19.634], [3.789, 7.941, 15.873], [5.161, 10.161, 20.695], [6.86, 9.516, 16.253], [1.872, 6.045, 24.317], [10.39, 7.286, 12.453], [9.095, 8.332, 15.527], [8.861, 10.046, 22.73], [7.829, 6.532, 20.245], [7.12, 4.753, 24.698], [5.371, 4.797, 22.735], [5.373, 0.796, 24.316], [1.227, 9.36, 14.849], [5.412, 3.363, 20.1], [3.586, 8.916, 21.139], [3.622, 1.941, 24.742], [0.123, 3.382, 23.216], [4.056, 0.846, 18.004], [1.51, 6.697, 19.127], [1.87, 4.793, 22.734], [2.723, 0.082, 16.794], [3.624, 8.631, 23.214], [1.873, 2.266, 22.925], [5.372, 7.518, 22.931], [1.87, 10.042, 22.729], [0.545, 7.977, 16.226], [6.017, 7.103, 19.414], [0.12, 10.0, 24.682], [0.123, 7.193, 24.742], [7.571, 8.182, 18.27], [3.944, 2.837, 18.314], [0.123, 8.63, 23.212], [7.214, 3.563, 21.037], [7.122, 3.386, 23.219], [2.337, 3.662, 17.077], [7.124, 7.194, 24.745], [3.623, 3.382, 23.216], [1.357, 2.236, 18.224], [6.997, 10.32, 18.128], [0.124, 1.942, 24.741], [8.871, 6.047, 24.32], [5.375, 2.268, 22.93], [5.208, 9.521, 18.677], [8.923, 4.773, 20.587], [5.373, 6.046, 24.32], [8.872, 2.27, 22.928], [0.121, 4.751, 24.688], [6.622, 8.751, 20.766], [9.166, 8.049, 19.796], [3.638, 3.243, 21.046], [1.872, 7.516, 22.927], [8.804, 4.325, 18.688], [7.122, 8.635, 23.216], [7.569, 7.509, 16.332], [3.945, 6.717, 17.024], [5.803, 6.818, 17.345], [6.408, 10.003, 13.205], [6.371, 2.175, 14.324], [6.157, 0.391, 14.942], [3.759, 6.997, 18.893], [1.826, 9.856, 20.636], [10.378, 6.338, 20.306], [7.161, 5.317, 13.864], [8.307, 0.585, 14.979], [10.317, 10.169, 16.651], [9.828, 10.304, 14.67], [8.508, 3.502, 15.117], [1.836, 8.8, 19.143], [2.426, 0.574, 14.896], [8.321, 5.819, 16.552], [9.149, 3.991, 16.855], [0.801, 0.915, 20.188], [2.506, 2.353, 15.532], [6.379, 7.446, 14.877], [7.501, 3.496, 13.492], [8.95, 3.095, 12.289], [9.016, 2.089, 17.444], [0.348, 1.186, 14.379], [4.32, 0.217, 14.767], [0.341, 6.512, 14.94], [3.716, 5.058, 16.373], [1.938, 4.664, 19.034]]}, "structure_after_r2SCAN": {"cell_angstrom": [10.5, 10.5, 30.0], "elements": "O Si O O O O O O O O O O O Si Si Si O O Si Si O O O O Si Si O Si Si O Si O Si O O O O Si O Si Si O O O Si O O O O O Si O O O O O O O Si O Si O Si O O Si Si Si Si O O O Hf O O Hf Hf O O O O O O O O O O O O Hf O O O Hf O Hf O O O O O O Hf O Hf O O Hf Hf Hf O O Hf O O O Hf Hf O O O O Hf O Hf Hf O Hf O Hf O Hf O O Hf Hf O O O Hf O O O Hf Ta Mo O O O Ta O Ta O O O O Mo O O Ta O Ta O O O Ta O O O O O O O", "tags": "01100111000100001100110111110001100100111000001010010110000111100011001111121122222111212221111211212221112211212222112211212122112221122211121211111111111111111111111111111", "positions_angstrom": [[9.02, 7.674, 6.137], [8.96, 8.086, 12.107], [2.747, 6.894, 10.972], [6.569, 7.898, 8.746], [5.704, 0.952, 7.788], [3.025, 8.695, 12.672], [7.512, 7.446, 12.491], [2.639, 1.899, 9.436], [7.184, 9.766, 6.199], [5.627, 4.313, 5.57], [6.888, 3.154, 7.455], [1.081, 3.042, 11.189], [9.786, 10.264, 6.096], [10.114, 6.482, 6.475], [3.222, 9.884, 6.417], [6.782, 3.162, 5.827], [-0.158, 8.913, 20.922], [2.24, 6.301, 13.366], [4.653, 4.762, 6.836], [9.652, 3.538, 6.111], [4.928, 6.248, 9.975], [10.019, 7.647, 18.004], [3.261, 10.345, 7.969], [5.78, 2.947, 9.75], [6.364, 6.715, 13.38], [3.236, 6.19, 9.629], [2.035, 10.025, 10.395], [0.61, 6.239, 13.372], [9.175, 4.836, 8.733], [6.327, 1.685, 5.336], [5.993, 0.391, 6.264], [6.964, 9.927, 10.423], [2.956, 10.027, 11.761], [0.166, 2.249, 5.97], [3.303, 5.57, 6.412], [0.139, 4.804, 12.815], [5.41, 5.811, 7.802], [2.508, 6.942, 6.829], [4.467, 10.186, 11.179], [5.344, 2.898, 11.282], [7.746, 8.846, 9.468], [2.224, 7.022, 8.421], [3.272, 8.268, 6.336], [9.987, 6.098, 8.067], [8.67, 9.215, 6.627], [1.891, 0.118, 5.795], [8.818, 8.201, 10.505], [4.352, 3.371, 7.673], [6.114, 1.557, 11.746], [10.084, 5.055, 5.664], [0.534, 0.724, 6.499], [9.736, 4.51, 10.208], [1.067, 7.062, 6.117], [2.431, 0.625, 12.827], [6.115, 4.04, 12.067], [8.748, 9.251, 8.249], [8.274, 3.358, 5.255], [9.363, 3.619, 7.694], [5.638, 2.512, 8.261], [3.75, 3.015, 11.471], [5.993, 10.458, 11.62], [4.858, 6.722, 12.769], [10.221, 3.833, 11.598], [4.597, 10.316, 5.696], [0.81, 0.624, 8.128], [6.348, 6.304, 9.002], [2.51, 3.178, 10.415], [3.302, 7.124, 12.468], [2.168, 0.381, 9.018], [7.698, 5.417, 8.997], [9.239, 9.518, 12.924], [2.703, 4.624, 9.654], [10.1, 0.892, 18.107], [5.617, 1.137, 16.82], [5.28, 5.266, 19.409], [1.518, 0.852, 24.163], [1.475, 2.989, 20.063], [-0.248, 3.588, 20.852], [3.267, 7.25, 24.595], [3.267, 10.057, 24.536], [6.766, 10.059, 24.543], [6.769, 2.001, 24.594], [3.268, 4.808, 24.541], [1.703, 6.777, 17.064], [0.271, 4.312, 16.6], [8.632, 10.241, 18.938], [8.508, 4.854, 22.587], [3.051, 0.665, 19.784], [8.517, 7.576, 22.78], [8.517, 0.854, 24.166], [5.016, 10.102, 22.582], [5.699, 1.313, 19.526], [3.575, 7.955, 15.68], [4.836, 10.226, 20.56], [6.702, 9.587, 16.175], [1.518, 6.102, 24.168], [10.31, 7.269, 12.394], [8.939, 8.391, 15.425], [8.507, 10.103, 22.582], [7.543, 6.591, 20.118], [6.766, 4.81, 24.549], [5.017, 4.854, 22.586], [5.019, 0.853, 24.167], [1.069, 9.381, 14.698], [5.084, 3.439, 19.947], [3.247, 8.974, 20.991], [3.268, 1.998, 24.593], [-0.231, 3.439, 23.068], [3.821, 0.908, 17.863], [1.262, 6.737, 19.007], [1.515, 4.85, 22.585], [2.557, 0.018, 16.648], [3.27, 8.688, 23.065], [1.519, 2.324, 22.776], [5.018, 7.575, 22.782], [1.515, 10.099, 22.58], [0.392, 8.043, 16.131], [5.732, 7.184, 19.296], [-0.234, 10.058, 24.533], [-0.231, 7.25, 24.593], [7.319, 8.241, 18.183], [3.806, 2.917, 18.17], [-0.232, 8.687, 23.064], [6.885, 3.617, 20.895], [6.768, 3.444, 23.07], [2.177, 3.714, 16.995], [6.769, 7.252, 24.596], [3.269, 3.439, 23.067], [1.235, 2.24, 18.118], [6.76, 10.389, 18.066], [-0.23, 1.999, 24.592], [8.516, 6.104, 24.171], [5.02, 2.326, 22.782], [4.948, 9.589, 18.539], [8.58, 4.82, 20.457], [5.019, 6.103, 24.172], [8.518, 2.327, 22.78], [-0.233, 4.808, 24.539], [6.285, 8.809, 20.652], [8.919, 8.065, 19.649], [3.312, 3.288, 20.907], [1.518, 7.573, 22.778], [8.436, 4.365, 18.559], [6.767, 8.693, 23.068], [7.41, 7.589, 16.254], [3.737, 6.777, 16.879], [5.581, 6.871, 17.223], [6.311, 10.014, 13.164], [6.266, 2.236, 14.258], [6.023, 0.454, 14.872], [3.519, 7.11, 18.746], [1.516, 9.907, 20.49], [10.102, 6.362, 20.148], [7.079, 5.328, 13.837], [8.169, 0.607, 14.859], [10.187, 10.229, 16.508], [9.699, 10.348, 14.541], [8.426, 3.535, 15.039], [1.504, 8.887, 18.968], [2.28, 0.593, 14.793], [8.147, 5.894, 16.442], [8.976, 4.074, 16.776], [0.511, 0.991, 20.09], [2.356, 2.359, 15.486], [6.248, 7.496, 14.787], [7.433, 3.516, 13.416], [8.904, 3.068, 12.242], [8.889, 2.16, 17.339], [0.241, 1.213, 14.233], [4.19, 0.287, 14.668], [0.192, 6.547, 14.881], [3.536, 5.106, 16.26], [1.716, 4.708, 18.938]]}, "run_times": ["melt and quench of 2 cells with the learned potential PET-MAD, 64 runs (173 atoms): 2,261 to 5,002 s each on 4 vCPUs (AMD EPYC, Intel Xeon).", "r²SCAN relaxation, 128 runs (173 atoms): 143 to 1,154 s each on 16 vCPUs (AMD EPYC, Intel Xeon).", "HSE06 single point, 4 runs (173 atoms): 465 to 1,065 s each on 16 vCPUs (AMD EPYC, Intel Xeon)."]}